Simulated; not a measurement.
{"reaction": "NiI → Ni + I", "what": "Loss of I from nickel monoiodide as a radical, in the gas", "about": "Each species is calculated as one uncharged molecule in vacuum, in its lowest form found, whatever its form in a real solid, liquid or vapour. Molecules are chosen to fill series, and some have never been made.", "series": ["Loss of I from MI as a radical, in the gas", "Loss of X from NiX as a radical, in the gas"], "method": {"program": "The DFT code, in Gaussian basis sets, with all electrons and scalar relativity (X2C).", "structures": "Shapes, conformers and spins were searched with the learned potential OrbMol-v2. The lowest few of each spin were then relaxed in PBE0-D3(BJ), which also gave the harmonic vibrations. That used x2c-TZVPPall on C and H, and the energies' basis on other atoms.", "energies": "Single points on those structures, each with a search for lower electronic states, in x2c-TZVPPall (quadruple zeta from K on) with added diffuse functions, and with no counterpoise correction. Open shells are unrestricted, and so is a singlet where that lowers it. Each species has the spin that is lowest in ωB97M-V, which is the main method. ωB97M(2) is a double hybrid. Its second-order term can fail badly for a partly filled d shell, above all in the first row.", "CCSD(T)": "On restricted Hartree–Fock orbitals, in x2c-TZVPPall, plus MP2's change on going to x2c-QZVPPall with added diffuse functions. Hf to Hg instead have cc-pwCVTZ-PP and cc-pwCVQZ-PP, with core potentials. The valence is correlated, with any shells just under it, and the rest is frozen. It isn't extrapolated to a complete basis.", "thermal_terms": "An ideal gas at 1 bar, of rigid rotors with PBE0-D3(BJ)'s unscaled harmonic vibrations. The entropy of modes under about 100 cm⁻¹ is damped by Grimme's formula. Only one conformer counts, so entropies and free energies of floppy molecules are rough. All the methods share these terms, and the spin–orbit shift.", "charges_and_bond_orders": "Intrinsic charges and spin populations come from the DFT code's own form of intrinsic atomic orbitals, and bond orders are Wiberg–Mayer indices in similar orbitals.", "spin_orbit_coupling": "Only degenerate radicals' first-order lowering is counted, from their PBE0 orbitals, or for a free atom from the DFT code's built-in PBE atom."}, "check_against_measurements": "On 30 measured transition metals' bond enthalpies (nearly all to F, Cl or methyl, and none of them to Zr or Hf), ωB97M-V is off by a mean of 18 kJ/mol (4.8%), and passes the marks that were set beforehand. Its changes between like molecules are 23% off, and 47 of the 49 clear ones have the right sign. The other methods' mean errors are PBE0-D3(BJ) 3.7%, r²SCAN-D4 6.2%, ωB97M(2) 5.3%, CCSD(T) 3.8% on 25. CCSD(T)'s leaves out 1 case with a free Cu atom or opposed spins, withheld by a rule made after this check showed that such values can be far off.", "check_of_the_search": "Of 139 random reactions that were searched again, with 2.5 times the effort and other random starts, 0 of 263 species and 2 of 32 saddles came out over 4 kJ/mol lower. The largest fall in a barrier was 41 kJ/mol (13%). The reaction enthalpies moved by a mean of 0.1 kJ/mol (0.04%). That leaves out 1 whose repeat hadn't ended.", "doubts": ["NiI has a degenerate ground state, whose spin–orbit lowering (about 7 kJ/mol to first order) is treated only roughly, and may be missed in part or wholly. Every method shares that error.", "Ni has a degenerate ground state, whose spin–orbit lowering (about 7 kJ/mol to first order) is treated only roughly, and may be missed in part or wholly. Every method shares that error.", "Some of these results are doubtful; see the notes after them."], "products_less_reactants": {"enthalpy_at_298_K_kJ_per_mol": {"ωB97M-V": 265.1, "PBE0-D3(BJ)": 271.6, "r²SCAN-D4": 267.9, "ωB97M(2)": 306.0, "CCSD(T)": 261.2}, "agreement": "The 5 values agree on its sign. They span 45 kJ/mol, or 17% of ωB97M-V's.", "its_parts_kJ_per_mol": {"ωB97M-V electronic energy": 295.5, "spin–orbit shift": -31.4, "PBE0-D3(BJ) zero-point energy": -1.6, "heating to 298 K": 2.6}, "PBE0-D3(BJ)_entropy_at_298_K_J_per_mol_K": 96, "ωB97M-V_Gibbs_energy_at_1_bar_kJ_per_mol": {"298 K": 236, "500 K": 216, "700 K": 196}, "D3(BJ)_dispersion's_part_of_PBE0's_value_kJ_per_mol": 4.0}, "the_broken_bond_in_PBE0-D3(BJ)": {"ligand": "I", "distances_Å": {"Ni–I": 2.349}, "bond_order": 0.84, "relaxed_force_constant_N_per_m": 177, "ligand's_intrinsic_charge_e": -0.47, "ligand's_Bader_charge_e": -0.39, "electronic_energy_to_part_the_unrelaxed_fragments_kJ_per_mol": 301, "their_relaxation_afterwards_kJ_per_mol": {"the rest": 0, "the ligand": 0}}, "ceilings_on_the_rate": {"method": "A rough ceiling, as no path was searched: the equilibrium constant, times the rate at which the two products would rejoin if every collision of hard spheres 5 Å across did so, and at most kT/h. A barrier to rejoining, a change of spin or the need to line up makes the real rate lower, perhaps by powers of ten. It's the forward rate alone, in the high-pressure limit, so a small molecule at a reactor's pressure can be far slower, and a surface far faster. The rates aren't checked against measurements, and an error of 10 kJ/mol changes one 8-fold at 300 °C. The methods share their entropies, whose error can be tenfold too, and isn't in the spread.", "200 °C": {"log10_of_the_rate_per_s": {"ωB97M-V": -14.4, "PBE0-D3(BJ)": -15.1, "r²SCAN-D4": -14.7, "ωB97M(2)": -18.9, "CCSD(T)": -14.0}, "spread_across_methods_in_powers_of_ten": 4.9, "in_ωB97M-V": {"set_by": "the products' parting", "ΔH_kJ_per_mol": 266, "log10_of_the_prefactor_of_exp(−ΔH/RT)_per_s": 15.0}}, "300 °C": {"log10_of_the_rate_per_s": {"ωB97M-V": -9.3, "PBE0-D3(BJ)": -9.9, "r²SCAN-D4": -9.6, "ωB97M(2)": -13.1, "CCSD(T)": -9.0}, "spread_across_methods_in_powers_of_ten": 4.1, "in_ωB97M-V": {"set_by": "the products' parting", "ΔH_kJ_per_mol": 267, "log10_of_the_prefactor_of_exp(−ΔH/RT)_per_s": 15.0}}, "400 °C": {"log10_of_the_rate_per_s": {"ωB97M-V": -5.8, "PBE0-D3(BJ)": -6.3, "r²SCAN-D4": -6.0, "ωB97M(2)": -8.9, "CCSD(T)": -5.4}, "spread_across_methods_in_powers_of_ten": 3.5, "in_ωB97M-V": {"set_by": "the products' parting", "ΔH_kJ_per_mol": 267, "log10_of_the_prefactor_of_exp(−ΔH/RT)_per_s": 15.0}}}, "species": [{"species": "NiI", "name": "nickel monoiodide", "formula": "INi", "spin": "doublet", "⟨S²⟩_in_ωB97M-V": 0.762, "spins_tried": ["doublet", "quartet"], "starts_relaxed": {"by the learned potential": 14, "by DFT, until clearly higher": 2}, "in_PBE0-D3(BJ)": {"bonds_to_the_centre": [{"ligand": "I", "count": 1, "distances_Å": {"Ni–I": 2.349}, "bond_order": 0.84, "relaxed_force_constant_N_per_m": 177, "ligand's_intrinsic_charge_e": -0.47}], "centre's_charge_e": {"intrinsic": 0.47, "Bader": 0.39}, "centre's_intrinsic_spin_population": 1.01, "dipole_moment_D": 4.32, "highest_filled_level_eV": -6.65, "orbital_gap_eV": 3.74, "zero_point_energy_kJ_per_mol": 1.6, "entropy_at_298_K_J_per_mol_K": 261, "strongest_harmonic_infrared_bands_[cm⁻¹,km/mol]": [[274, 7]], "atoms_Å": "Ni 0.000 0.000 0.000; I -2.315 -0.142 -0.369"}}, {"species": "Ni", "name": "nickel atom", "formula": "Ni", "spin": "triplet", "⟨S²⟩_in_ωB97M-V": 2.003, "spins_tried": ["singlet", "triplet"], "electronic_energies_of_other_low_spins_over_this_one_kJ_per_mol": {"broken-symmetry singlet (a mixture of spins, with ⟨S²⟩ = 1.00 in ωB97M-V)": {"ωB97M-V": 23.7, "PBE0-D3(BJ)": 16.1, "r²SCAN-D4": 34.2, "ωB97M(2)": -5.8}}, "in_PBE0-D3(BJ)": {"centre's_intrinsic_spin_population": 2.0, "dipole_moment_D": 0.0, "highest_filled_level_eV": -5.44, "orbital_gap_eV": 2.81, "zero_point_energy_kJ_per_mol": 0.0, "entropy_at_298_K_J_per_mol_K": 176, "atoms_Å": "Ni 0.000 0.000 0.000"}}, {"species": "I", "name": "iodine atom", "formula": "I", "smiles": "[I]", "spin": "doublet", "⟨S²⟩_in_ωB97M-V": 0.753}], "notes_on_the_results": {"doubts": ["The methods disagree on the spin of Ni: the broken-symmetry singlet (a mixture of spins, with ⟨S²⟩ = 1.00 in ωB97M-V) is lower in ωB97M(2). Every value is for the triplet."]}, "run_times": ["search over shapes, conformers and spins, with the learned potential OrbMol-v2 (2 atoms): 8 s on 4 vCPUs (AMD EPYC).", "PBE0-D3(BJ) relaxations and vibrations, in the DFT code, 3 runs (1 to 2 atoms): 6 to 291 s each on 4 vCPUs (AMD EPYC, Intel Xeon).", "single points in four functionals, with PBE0's charges and bond orders, in the DFT code, 4 runs (1 to 2 atoms): 7 to 185 s each on 4 vCPUs (AMD EPYC, Intel Xeon).", "PBE0 single points without and with spin–orbit coupling, in the DFT code, 3 runs (1 to 2 atoms): 4 to 52 s each on 4 vCPUs (AMD EPYC).", "CCSD(T) in a triple-zeta basis, and MP2 in a quadruple-zeta one, in the DFT code, 3 runs (1 to 2 atoms): 5 to 171 s each on 4 vCPUs (AMD EPYC).", "PBE0-D3(BJ) single points of the two unrelaxed fragments, in the DFT code (1 atoms): 11 s on 4 vCPUs (AMD EPYC)."]}